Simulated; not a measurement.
{"step": "Ni(CH2CHCH2)(Cp)* + H* → Ni(Cp)* + CH3CHCH2*", "covered_by": "H*, 8 in the cell, or 7.6 a nm²", "abbreviations": {"Cp": "cyclopentadienyl, C5H5"}, "face": "δ-Ni₂Si(100)", "about": "Part of a network of reactions for the thermal atomic layer deposition of Ni2Si on itself. The slab was cut from the crystal at rev-vdW-DF2's lattice (a = 5.016, b = 3.715, c = 7.040 Å), and is 6.9 Å thick, with its lowest 44% of atoms held and Ni outermost. In rev-vdW-DF2 it had the lowest surface energy, by only 1 to 3%, of 57 endings of 9 low-index faces that aren't polar, each in its smallest cell, at chemical potentials midway between those of the film's equilibria with its two neighbouring solids. In rev-vdW-DF2's tests of this slab with Cl, CO and an adatom, a finer k-mesh than the energies' moved an energy of adsorption by up to 0.007 eV (0.5%), a wider cell (where the site was the same) by 0.009 eV (0.7%), and more held layers by 0.07 eV (5.0%), where the percentages are of those energies' mean size. The film is taken to be this form of the crystal, though it may grow in another, or be amorphous.", "method": "Plane-wave PAW DFT in our DFT code. rev-vdW-DF2 made the structures and vibrations, from starts that learned potentials proposed, and r²SCAN+rVV10, optB88-vdW and RPBE are single points on those structures. optB88-vdW is close kin to rev-vdW-DF2, so their agreement shows little. RPBE has no dispersion, so it binds large fragments too weakly, to the slab and to each other. A star marks what is adsorbed. Energies are electronic, with no zero-point energy unless they say so. PET-MAD ran with D3 dispersion. The slab is Ni48Si24, with its lowest 32 atoms held, in a cell of 1.05 nm² by 22.5 Å, with a dipole correction. Its k-mesh is 2×2 shifted for structures and 3×3 for energies, which are extrapolated from a Gaussian smearing of 0.2 eV. Each energy had a search for lower electronic states. rev-vdW-DF2's also tested for a magnet, and the other methods have spin only where it found one. In a bond or a structure the slab's atoms are marked (s) and the layer's (l), and z is from the slab's highest atom under the layer alone. Atoms count as bonded within 1.22 times the sum of their covalent radii plus 0.1 Å, and hollows of different stacking aren't told apart. Wavenumbers are with the slab held still, so by the reduced mass the stretch of a bond to one of its atoms is too low, by up to about half where that atom is much the lighter. The layer is held still too, so the stretch of a heavy atom's bond to one of its light atoms can be several times too low. The layer's copies are spectators, and whatever the equation names is added to them. Every structure has that same count, which stay whole on the slab but are arranged anew, and its energy is taken against the layer alone, as its own search arranged it, which needn't be the lowest way. What is added can squeeze the spectators into the rest of a small cell, which can cost more than on a wide face at this coverage. Only a metal atom that is added, bare or in a complex, may bond to spectators, and not if one of its ligands is their like. Any other bond to one counts as another species, and so as another step. Whether such a layer would form, or last at a process's temperature, isn't tested here. Each reactant and product is at its lowest found, in a cell of its own with the whole layer. But Ni(CH2CHCH2)(Cp)* was sought by landing the free molecule, so a lower form may lie behind a barrier. A path may pass through such a form, and the values still count from the given one.", "the_layer_alone_in_rev-vdW-DF2": {"copies_by_their_bonds": {"H to 2 Ni": 4, "H to 1 Ni and 1 Si": 4}}, "search": "The learned potential PET-MAD began 64 scans, and refined the lowest. DFT tried 1 of its lowest paths, and a lower one may exist. Moves between sites, of the spectators too, are taken to be faster than the step.", "known_errors": ["Against 15 barriers of small molecules on Ru, Rh, Ir and NiAl, derived from measurements (three are those of functionals that match molecular beams, one of them RPBE), the mean absolute error was 0.41 eV (46% of the mean size) in rev-vdW-DF2, 0.50 (55%) in r²SCAN+rVV10, 0.35 (39%) in optB88-vdW and 0.16 (18%) in RPBE. On average rev-vdW-DF2 put the 7 from the gas 0.56 eV (77%) too low, the 5 splittings on the surface 0.29 eV (31%) too low and the 3 recombinations 0.28 eV (22%) too high. In rev-vdW-DF2, 29 differences between them of over 0.2 eV (0.87 on average) were 58% off, and 86% had the right sign. So rev-vdW-DF2 missed our pass mark (0.2 eV and 25%, with differences under 50% off and 85% right in sign). RPBE met it. Trends between faces are barely tested. No measured case had a halogen, a precursor or a large ligand, or was on Mo or a silicide.", "In all 26 whole reactions that were checked against tabulated enthalpies (of metal halides, carbonyls and RuO₄), all four methods put the way from the gaseous precursor to the film too far uphill, by a mean 1.6 to 1.9 eV a molecule (47% to 57% of the mean size). Their spread doesn't show this error, and how it's shared among the steps is unknown.", "That check is of clean faces. Among spectators only two values were checked, water's binding among O on Ru and CO's barrier to burning among O on Rh (with 0.44 of a layer, against the measured 0.5), and the mean absolute error was 0.18 eV (20% of the mean size) in rev-vdW-DF2, 0.33 (37%) in r²SCAN+rVV10, 0.18 (21%) in optB88-vdW and 0.27 (30%) in RPBE. These are too few for a pass.", "A lower arrangement may exist. A fragment that is no step's reactant has seldom had such a start.", "Of 161 random states and tops on covered faces, a search twice as long from another seed found one lower by over 0.1 eV for 29 (18%), by 1.12 eV at most, and only a higher one for 25. It found one for 1 of the 2 that had none.", "In 14 random cases with no spin in the narrower cells, VASP's r²SCAN+rVV10 gave the saddles' heights over their two ends within 0.008 eV of this program's on average (1.0% of their mean size), and 0.04 eV at worst."], "outcome": "The top is a saddle that was converged on DFT's forces, with a negative curvature along its mode. DFT relaxations from its two sides gave the structures before and after it. Those could stop at 0.05 eV/Å, so either may be a shelf and no true minimum. It's the highest point of a path of several stages, not all of which DFT followed.", "top_above_the_reactants_eV": {"covered": {"rev-vdW-DF2": 0.75, "r²SCAN+rVV10": 0.87, "optB88-vdW": 0.72, "RPBE": 0.74, "range": "0.15 eV, 19% of their mean size (0.15 eV without RPBE)"}}, "rates": {"about": "By transition-state theory, at kT/h over the highest in free energy of the top and the two sides, with no tunnelling, diffusion or count of equivalent paths. Where two fragments meet, a constant is per site, and is to be multiplied by both coverages. The adsorbate's atoms vibrate harmonically on a rigid slab, with imaginary modes and those under 50 cm⁻¹ raised to that, which understates the entropy of what is loosely bound. They leave out the layer's own vibrations and the entropy of its arrangements. The products apart have no energy here, so no rise to them is counted.", "°C": [200, 300, 400], "forward": {"rev-vdW-DF2_zero_point_change_to_the_top_eV": -0.02, "rev-vdW-DF2_prefactor_over_the_top_at_300_°C_per_s": "5.6e+12", "log10_rate_constant_per_s": {"rev-vdW-DF2": [4.9, 6.3, 7.3], "r²SCAN+rVV10": [3.6, 5.2, 6.4], "optB88-vdW": [5.2, 6.6, 7.5], "RPBE": [5.1, 6.4, 7.4], "range": [1.6, 1.4, 1.1], "range_without_RPBE": [1.6, 1.4, 1.1]}}}, "in_rev-vdW-DF2": {"apart": {"Ni(CH2CHCH2)(Cp)*": "Ni to 4 Ni and 2 Si; C to 2 Ni; C to 1 Ni (×5)", "H*": "H to 1 Ni and 1 Si"}, "along_the_path": {"before": {"eV_against_the_top_on_the_structures_mesh": -0.15, "parting_Ni1–C7_Å": 2.14, "forming_C2–H20_Å": 2.15, "bonded": "Ni to 2 Ni and 2 Si; C to 1 Ni (×5); H to 2 Ni"}, "top": {"eV_against_the_top_on_the_structures_mesh": 0.0, "parting_Ni1–C7_Å": 2.13, "forming_C2–H20_Å": 1.61, "bonded": "Ni to 2 Ni and 2 Si; C to 1 Ni (×5); H to 2 Ni"}, "after": {"eV_against_the_top_on_the_structures_mesh": -0.55, "parting_Ni1–C7_Å": 2.18, "forming_C2–H20_Å": 1.1, "bonded": "Ni to 2 Ni and 2 Si; C to 1 Ni (×4)"}}, "at_the_top": {"bonds_to_the_slab_Å": {"Ni1–Si(s)": [2.36, 2.37], "Ni1–Ni(s)": [2.66, 2.69], "C2–Ni(s)": [2.1], "C10–Ni(s)": [2.18], "C12–Ni(s)": [2.06], "C16–Ni(s)": [2.12], "C18–Ni(s)": [2.23], "H20–Ni(s)": [1.6, 1.68]}, "own_bonds_Å": {"Ni1–C5": 2.17, "C2–C5": 1.46, "Ni1–C7": 2.13, "C5–C7": 1.4, "C10–C12": 1.41, "Ni1–C14": 2.11, "C12–C14": 1.47, "C14–C16": 1.48, "C10–C18": 1.48, "C16–C18": 1.41}, "bader_charge_e": -0.34, "bader_charges_e": {"Ni1": 0.19, "C2": -0.12, "C5": -0.09, "C7": -0.12, "C10": -0.11, "C12": -0.12, "C14": -0.11, "C16": -0.12, "C18": -0.11}, "work_function_eV": {"the_layer_alone": 5.42, "with_it": 4.09}, "wavenumbers_cm-1": "380i 86 117 118 153 165 175 195 211 247 274 294 321 344 357 401 443 527 565 605 674 714 742 765 770 794 805 861 882 889 914 931 947 977 982 1009 1049 1064 1109 1165 1218 1243 1261 1304 1360 1372 1394 1402 1481 1495 2969 3024 3047 3064 3067 3079 3083 3111 3123 3146", "to_the_nearest_spectators_Å": ["H9–H(l) 2.14", "H11–H(l) 2.26", "H9–H(l) 2.30"], "structure_Å": "Ni1 0.00 0.00 0.77; C2 0.45 -2.92 1.93; H3 -0.08 -3.64 2.57; H4 1.50 -3.21 1.83; C5 0.21 -1.52 2.30; H6 1.07 -1.04 2.77; C7 -1.06 -0.94 2.35; H8 -1.29 -0.10 3.01; H9 -1.92 -1.54 2.06; C10 1.94 3.30 1.86; H11 2.19 4.35 2.03; C12 0.68 2.71 2.10; H13 -0.17 3.22 2.55; C14 0.86 1.25 2.23; H15 0.36 0.82 3.10; C16 2.32 1.01 2.14; H17 2.80 0.14 2.59; C18 2.97 2.23 1.89; H19 4.02 2.43 2.07; H20 -0.70 -3.51 0.97; Ni(s) -0.57 -0.64 -1.79; Ni(s) 1.09 1.23 -1.32; Si(s) -1.08 1.60 -0.60; Si(s) 1.64 -0.93 -0.65; Ni(s) 0.09 -2.64 -0.12; Ni(s) 0.60 3.32 0.14; Ni(s) 3.10 0.81 0.18; Ni(s) -1.97 -4.18 0.11; H(l) -3.54 -0.74 0.91; H(l) 3.03 5.84 0.56; H(l) -3.03 -3.18 0.90"}}, "notes": ["Ni(CH2CHCH2)(Cp)* is bound differently on the clean face (Ni to 3 Ni and 2 Si; C to 2 Ni; C to 1 Ni (×5)), so the two faces' values are of unlike states.", "The clean face's top is no saddle."], "doubts": ["Some of these results are doubtful; see the notes after them."], "notes_on_the_results": {"doubts": ["Ni(CH2CHCH2)(Cp)* has a ring that lies on the surface, and holds its Ni by only one carbon, so it's well on the way to splitting.", "Ni(CH2CHCH2)(Cp)* on the clean face has a ring that lies on the slab, and holds its Ni by only one carbon, so it's well on the way to splitting.", "Past the top the new bond has formed, but the products are still joined. DFT didn't follow the rest of the way, so the barrier may be too low."]}, "run_times": ["a search for a fragment's layers with the learned potential PET-MAD (97 atoms): 1,831 s on 16 vCPUs (AMD EPYC).", "anneals by molecular dynamics, and relaxations with a learned potential, and not DFT (80 atoms): 147 s on one shared H100.", "relaxations with a learned potential, and not DFT (80 atoms): 1 s on one shared H100.", "rev-vdW-DF2 relaxation of a slab in our DFT code, 5 runs (80 atoms): 53 to 85 s each on 16 vCPUs (AMD EPYC, Intel Xeon).", "rev-vdW-DF2 single point on a slab in our DFT code, with a search for lower electronic states, 3 runs (80 to 100 atoms): 20 to 348 s each on 16 vCPUs (AMD EPYC, Intel Xeon).", "a search for a fragment's poses with the learned potential PET-MAD (91 atoms): 1,487 s on 16 vCPUs (AMD EPYC).", "a search for a step's saddles with the learned potential PET-MAD, 2 runs (92 to 100 atoms): 3,813 to 5,361 s each on 16 vCPUs (AMD EPYC, Intel Xeon).", "a search for a fragment's poses among spectators with the learned potential PET-MAD (99 atoms): 1,160 s on 16 vCPUs (AMD EPYC).", "rev-vdW-DF2 search for a saddle and its ends in our DFT code, with the learned potential PET-MAD choosing the steps (100 atoms): 666 s on 16 vCPUs (Intel Xeon).", "r²SCAN+rVV10 single point on a slab in our DFT code, with a search for lower electronic states, 2 runs (80 to 100 atoms): 154 to 158 s each on 16 vCPUs (AMD EPYC).", "optB88-vdW single point on a slab in our DFT code, with a search for lower electronic states, 2 runs (80 to 100 atoms): 33 to 53 s each on 16 vCPUs (AMD EPYC).", "RPBE single point on a slab in our DFT code, with a search for lower electronic states, 2 runs (80 to 100 atoms): 46 to 84 s each on 16 vCPUs (AMD EPYC, Intel Xeon).", "rev-vdW-DF2 force constants of an adsorbate by finite differences in our DFT code, 4 runs (100 atoms): 910 to 1,469 s each on 16 vCPUs (Intel Xeon)."]}